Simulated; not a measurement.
{"formula": "CuAsO4", "space_group": "C2/m", "property": "refractive index and optical absorption", "method": {"name": "r²SCAN+rVV10 by independent particles, moved to HSE06's gap, without excitons, local fields, phonons or spin–orbit coupling", "program": "dft"}, "notes": ["The onsets share the error of HSE06's gap. In our one test on a compound with trivalent Cu, Ag or Au, the mixed-valent AgO, HSE06's gap was a few tenths of an eV narrower than the measured one, though it often overstates other metals' gaps between d levels.", "Coordinates of k are in the reciprocal axes of the conventional cell.", "The remaining notes are on the crystal's structure and ground state.", "In our tests on oxides and fluorides of Cu or Ag that is beyond divalent, the gap in r²SCAN+rVV10 was typically 45 to 65% narrower than HSE06's, which may itself be too wide."], "caution": "Some of these results are doubtful; see the notes after them.", "structure": {"cell": {"a": 9.242, "b": 2.711, "c": 5.917, "beta": 122.2}, "sites": [["Cu", "2a", 0, 0, 0], ["As", "2d", 0, 0.5, 0.5], ["O", "4i", 0.1514, 0, 0.586], ["O", "4i", 0.4394, 0, 0.1384]], "relaxed_in": "r²SCAN+rVV10", "starting_structure": "a calculated one from the Alexandria database"}, "values": {"refractive_index_at_long_wavelengths": 2.46, "electronic_permittivity": 6.05, "refractive_index_at_589_nm": 2.82, "refractive_index_at_589_nm_by_polarisation": {"at 49° from a": 1.89, "at 17° from c": 3.18, "along b": 3.2}, "birefringence_at_long_wavelengths": 0.915, "birefringence_at_589_nm": 1.305, "abbe_number": null, "onset_of_direct_absorption_at_1_per_μm_eV": 2.59, "onset_above_band_gap_eV": 0.44, "onset_of_direct_absorption_at_10_per_μm_eV": 2.72, "direct_absorption_at_589_nm_per_μm": 0, "efficiency_of_an_ideal_solar_cell_0.5_μm_thick_by_direct_absorption_percent": 8.7}, "ground_state": {"method": "r²SCAN+rVV10", "program": "dft", "energy_above_hull_meV_per_atom": 95, "magnetic_order": "none"}, "notes_on_the_results": {"notes": ["The shift to HSE06's gap, of 1.33 eV, is probably set by d or f levels. It would then be false for the other transitions, and this spectrum far from the real one.", "Every transition is moved up by 1.33 eV, which makes the least direct gap 2.57 eV, as in HSE06. The band gap in HSE06 is 2.15 eV, and without phonons nothing is absorbed between the two.", "The transition across r²SCAN+rVV10's least direct gap, at a point near k = (1, 0.32, −0.5), is forbidden or nearly so: its Kane energy 2|p|²/m is under 0.01 eV. The first transition at that point whose mean Kane energy is 1 eV or more lies 2.34 eV higher.", "Some polarisation reaches 1 per μm at 2.57 eV, and at 2.70 eV all of them do, a spread of 0.13 eV. The first polarisation lies at 16° from c and the last at 52° from a, 87° apart.", "Up to 10 eV, the mean ε₂, smoothed, has peaks of 12 at 3.1 eV, 4.4 at 4.9 eV, 3.0 at 6.2 eV and 1.5 at 8.4 eV.", "The mean index rises by 0.6244 from 656 to 486 nm, for an Abbe number of 2.9, which doesn't count, since the crystal absorbs at or near those wavelengths.", "Sunlight (AM1.5G) offers 11.5 mA/cm² above the band gap of 2.15 eV, of which a film 500 nm thick on a mirror, with no reflection at its front, absorbs 5.2 by direct transitions. With only the radiative loss of a perfect absorber with that gap, a film's efficiency would be 8.7%. With so indirect a gap a real film also absorbs with a phonon's help, as silicon does, and could be far more efficient. That is as uncertain as the absorption near the edge.", "The shift exceeds the gap that it corrects, so the strength of the absorption near the edge is uncertain. Local fields would lower the index and the absorption most for light polarised perpendicular to its layers. In our tests on four layered semiconductors, that index less the one within the layers was 0.2 to 0.6 too high, so a large birefringence may be half the real one, and a small one many times too small or of the wrong sign.", "If this gap lies between the filled and the empty d levels of Cu, HSE06 may overstate it, since in pyrite it sets such levels over 1 eV farther apart than GW does (Zhang and Jiang, 2021, Front. Chem. 9, 747972). The onsets would then be too high, and the index too low.", "In hindsight, the test on AgO probably shows no error of HSE06's.", "The remaining notes are on the crystal's structure and ground state.", "Another structure of this formula, one built by analogy with a form of AuAsO₄, in space group C2/c, lies 16 meV per atom below the crystal."], "on_the_method": {"known_error": "In our test on pyrite, in which so large a shift was set by d levels, this method put the edge of absorption over 1 eV too high."}}, "run_times": {"this_property": ["HSE06 single point with band energies (6 atoms, 240 k-points, bands at 7 k-points): 12 s on 16 vCPUs (AMD EPYC).", "r²SCAN+rVV10 single point with independent-particle optics, 2 runs (6 atoms, 540 k-points): 17 s (1 k-point for the optics, 9 empty bands) and 4.8 min (16 empty bands) on 4 vCPUs (AMD EPYC).", "Together these used 23 vCPU-minutes."]}}